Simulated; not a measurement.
{"formula": "KClO3", "space_group": "P2_1/m", "property": "relaxed structure and ground state", "method": {"name": "r²SCAN", "program": "dft", "in_general": "The crystal is relaxed with density functional theory in a plane-wave PAW code, using r²SCAN, a meta-GGA functional, with spin. DFT starts from a learned potential's guess (PET-MAD or PET-OMat) where that lies near the starting structure, and from the starting structure too where the guess goes far. A few collinear magnetic orders are tried wherever a moment survives, and the relaxation keeps the starting symmetry unless such an order lowers it. All this is at 0 K, for perfectly ordered crystals, without zero-point energy, spin–orbit coupling, a Hubbard U or long-range dispersion forces."}, "values": {"volume_Å3_per_atom": 17.04, "density_g_per_cm3": 2.39, "formation_energy_eV_per_atom": -0.807, "cohesive_energy_eV_per_atom": 2.94, "band_gap_eV": 5.95, "least_direct_gap_eV": 5.95, "magnetic_order": "none"}, "structure": {"cell": {"a": 4.657, "b": 5.57, "c": 6.904, "beta": 107.95}, "sites": [["K", "2e", 0.1481, 0.25, 0.2896], ["Cl", "2e", 0.4469, 0.25, 0.8259], ["O", "2e", 0.7829, 0.25, 0.8808], ["O", "4f", 0.3385, 0.0351, 0.6949]], "relaxed_in": "r²SCAN", "starting_structure": "a measured one from the Crystallography Open Database", "before_relaxation": {"space_group": "P2_1/m", "cell": {"a": 4.63, "b": 5.568, "c": 6.968, "beta": 108.37}, "sites": [["K", "2e", 0.1469, 0.25, 0.2914], ["Cl", "2e", 0.4465, 0.25, 0.8255], ["O", "2e", 0.7844, 0.25, 0.8835], ["O", "4f", 0.3399, 0.0361, 0.6943]]}}, "measured": ["Measured at an unlisted temperature: a = 4.630 Å, b = 5.568 Å, c = 6.968 Å and β = 108.37° (Acta Crystallographica B 37, 913, 1981; COD 2106873). The relaxed volume is 0.1% smaller. In the measured cell, the relaxed fractional coordinates put every atom within 0.02 Å of its measured place."], "notes_on_the_results": {"notes": ["Relaxed KClO₃: space group P2_1/m, 10 atoms in the primitive cell, 17.04 Å³ per atom, 2.39 g/cm³", "Neighbours: K has 9 O at 2.80 to 3.08 Å. Cl has 3 O at 1.49 Å. O1 has 1 Cl at 1.49 Å and 3 K (1 at 2.81 and 2 at 3.08 Å). O2 has 1 Cl at 1.49 Å and 3 K (1 at 2.80, 1 at 2.84 and 1 at 2.92 Å).", "Formation energy: −0.807 eV per atom, from bcc K (space group Im-3m), Cl₂ molecules and O₂ molecules.", "Cohesive energy: 2.94 eV per atom, from free atoms. The elements' own are K 0.85, Cl 1.30, O 2.84. The calculated values leave out spin–orbit coupling, which lowers the cohesive energy of this crystal by 0.01 eV per atom, to 2.93. That estimate has only the changes in the elements' own cohesive energies.", "Magnetism: no moments survive from a start with parallel spins.", "Band gap (r²SCAN): 5.95 eV, direct, at a point near k = (0.5, 0.28, −0.49). The valence bands are as high at a point near k = (0.5, 0.19, −0.5), to within 0.01 eV. Here k is in the reciprocal axes of the conventional cell."]}, "run_times": {"this_calculation": ["r²SCAN single point, 2 runs (10 atoms): 7 s (48 k-points, spin-polarised) and 7 s (216 k-points) on 4 vCPUs (AMD EPYC).", "r²SCAN relaxation (10 atoms, 48 k-points, 7 steps): 11 s on 4 vCPUs (AMD EPYC).", "r²SCAN single point with band energies (10 atoms, 60 k-points, bands at 129 k-points): 7 s on 16 vCPUs (AMD EPYC).", "r²SCAN single point with band energies, 2 runs (10 atoms, 60 k-points): 5 s (bands at 37 k-points) and 5 s (bands at 30 k-points) on 4 vCPUs (AMD EPYC).", "Together these used 4.2 vCPU-minutes."]}}